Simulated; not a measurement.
{"formula": "Zr6Ru7Al16", "space_group": "Fm-3m", "property": "Mössbauer parameters", "of": {"nucleus": "99Ru"}, "method": {"name": "r²SCAN", "program": "dft", "known_error": "In our tests its isomer shifts missed 11 measured ones by 0.06 mm/s on average, of a range of 1.9."}, "notes": ["The parameters are for atoms at rest. Velocities are for the γ ray of 89.4 keV. The coupling is eQVzz, for the excited level's tabulated quadrupole moment Q of +231 mb (Stone, IAEA, INDC(NDS)-0833, 2021). A site's number counts its element's sites in the structure's order.", "The hyperfine field rests on the calculated magnetic order, leaves out its orbital and dipolar parts, which can be as large, and isn't given as a value. In our tests on two oxides, with parallel spins, it was 0.9 and 2.9 times the measured one.", "The isomer shift is against Ru metal, from the density at the nucleus by a straight line that is fitted to the measured shifts of 11 sites. Four of those are complex ions, which we calculated in salts of our own choice. We haven't compared this nucleus's calculated couplings with measured ones.", "The gradients are those of the magnetic state, whose order, uneven filling of the orbitals or slight distortion can give a site a gradient or an asymmetry that the structure's symmetry forbids.", "A range runs over a site's atoms, which the magnetic state makes differ."], "caution": "The crystal's structure or ground state is in some doubt; see the notes after the results.", "values": {"sites": {"Ru1": {"isomer_shift_mm_per_s": -0.25, "quadrupole_coupling_mm_per_s": 0.02, "Vzz_1e21_V_per_m2": 0.29, "asymmetry": 0, "Vzz_axis": "along ⟨100⟩", "contact_hyperfine_field_T": null}, "Ru2": {"isomer_shift_mm_per_s": -0.15, "quadrupole_coupling_mm_per_s": {"from": -0.25, "to": -0.22}, "Vzz_1e21_V_per_m2": {"from": -3.23, "to": -2.81}, "asymmetry": {"from": 0.05, "to": 0.1}, "Vzz_axis": "along ⟨110⟩", "contact_hyperfine_field_T": null}}, "mean_isomer_shift_mm_per_s": -0.16}, "structure": {"cell": {"a": 12.293}, "sites": [["Zr", "24e", 0.2943, 0, 0], ["Ru", "4a", 0, 0, 0], ["Ru", "24d", 0, 0.25, 0.25], ["Al", "32f", 0.1194, 0.1194, 0.1194], ["Al", "32f", 0.3353, 0.3353, 0.3353]], "relaxed_in": "r²SCAN", "starting_structure": "a calculated one from the Materials Project"}, "ground_state": {"method": "r²SCAN", "program": "dft", "energy_above_hull_meV_per_atom": 23, "magnetic_order": "antiferromagnetic"}, "notes_on_the_results": {"notes": ["At Ru1 the calculation gives a contact hyperfine field of size 0.8 T.", "At Ru2 the calculation gives a contact hyperfine field of size 0.0 to 3.5 T.", "By Löwdin's projections, Ru1's d orbitals hold 7.81 electrons, and dxy + dx²−y² − (dxz + dyz)/2 − dz² is 0.00, with z along the axis of Vzz; Ru2's d orbitals hold 7.60 electrons, and dxy + dx²−y² − (dxz + dyz)/2 − dz² is 0.00, with z along the axis of Vzz. These counts move charge from anions to cations, so they compare only between sites with like neighbours, and to about 0.03 electron. A positive imbalance makes Vzz more positive, but uneven p orbitals, which aren't counted, often outweigh it.", "The structure's symmetry would allow no gradient at Ru1, but the magnetic order, or a distortion too slight to be shown, breaks that symmetry.", "The remaining notes are on the crystal's structure and ground state.", "Only some starts reach its moments, and DFT often gives such a metal moments that the real one lacks, so this one's may not be real.", "In its magnetic order, a distortion strains the crystal by up to 0.4% and shifts atoms by up to 0.03 Å, which is averaged out in the structure that is given."]}, "run_times": {"this_property": ["r²SCAN single point with electric field gradients, 2 runs (58 atoms, spin-polarised): 1.7 min (108 k-points) and 2.4 min (64 k-points) on 16 vCPUs.", "r²SCAN single point (58 atoms, 108 k-points, spin-polarised): 2.0 min on 16 vCPUs (AMD EPYC).", "Together these used 96 vCPU-minutes."]}}